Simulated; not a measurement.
{"formula": "LuAu3Al7", "space_group": "R-3c", "property": "Bader charges", "method": {"name": "r²SCAN, with Bader's analysis of the density", "program": "our DFT code", "known_error": "In our tests on over 100 crystals, our DFT code's and VASP's mean charges of an element differed by 0.01 e in the median, and by about 0.3 e at most, in perchlorates, where our DFT code's match a calculation with all the electrons."}, "notes": ["Sites are numbered by element in the order of the structure's list, and are given only where an element's atoms differ by 0.05 e or more.", "A Bader charge is not an oxidation state: in a salt it's usually smaller, and in an alloy it also counts how the atoms share the space.", "Our own script averages the atoms' charges, and gives any maximum of the density on a bond between two like atoms of a non-metal or metalloid to those atoms.", "Electrons between the atoms, as in an electride, count as an atom's unless the density has a maximum there.", "The values leave out spin–orbit coupling."], "structure": {"cell": {"a": 8.016, "c": 20.891}, "sites": [["Lu", "6b", 0, 0, 0], ["Au", "18e", 0.3263, 0, 0.25], ["Al", "6a", 0, 0, 0.25], ["Al", "36f", 0.01, 0.2054, 0.1372]], "relaxed_in": "r²SCAN", "starting_structure": "a measured one from the Crystallography Open Database"}, "values": {"mean_charges_e": {"Lu": 1.7, "Au": -3.8, "Al": 1.38}, "charges_of_unlike_sites_e": {"Al1": 1.3, "Al2": 1.4}, "mean_basin_volumes_Å3": {"Lu": 15.5, "Au": 36.3, "Al": 9.9}}, "ground_state": {"method": "r²SCAN", "program": "our DFT code", "energy_above_hull_meV_per_atom": 6, "magnetic_order": "none"}, "run_times": {"this_property": ["Our DFT code, r²SCAN single point with Bader charges (22 atoms, 6×6×6 k-mesh): 24 s on 16 vCPUs (AMD EPYC)."]}}